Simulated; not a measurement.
{"formula": "KNbO3", "space_group": "P4mm", "property": "refractive index and optical absorption", "method": {"name": "r²SCAN by independent particles, moved to HSE06's gap, without excitons, local fields, phonons or spin–orbit coupling", "program": "dft", "known_error": "In our tests on 54 crystals with direct gaps over 1.2 eV, it missed the refractive index measured below the gap by 3% on average, while Abbe numbers were about a quarter too high, and absorption near the edge was often only half the measured."}, "notes": ["The onsets share the error of HSE06's gap. In our tests on 25 oxides of early transition metals to which it gave 2 to 4 eV, HSE06 missed the measured gap, mostly an edge of absorption, by 0.4 eV on average, and was usually too wide.", "Coordinates of k are in the reciprocal axes of the conventional cell.", "The remaining notes are on the crystal's structure and ground state.", "The gap in r²SCAN is typically 20 to 30% too narrow, by our tests."], "structure": {"cell": {"a": 3.975, "c": 4.107}, "sites": [["K", "1a", 0, 0, 0], ["Nb", "1b", 0.5, 0.5, 0.4829], ["O", "1b", 0.5, 0.5, 0.0337], ["O", "2c", 0.5, 0, 0.5269]], "relaxed_in": "r²SCAN", "starting_structure": "a calculated one from the Materials Project"}, "values": {"refractive_index_at_long_wavelengths": 2.17, "electronic_permittivity": 4.71, "refractive_index_at_589_nm": 2.25, "refractive_index_at_589_nm_by_polarisation": {"across c": 2.3, "along c": 2.17}, "birefringence_at_long_wavelengths": 0.092, "birefringence_at_589_nm": 0.125, "abbe_number": 19, "onset_of_direct_absorption_at_1_per_μm_eV": 3.83, "onset_above_band_gap_eV": 0.93, "onset_of_direct_absorption_at_10_per_μm_eV": 3.88, "direct_absorption_at_589_nm_per_μm": 0, "efficiency_of_an_ideal_solar_cell_0.5_μm_thick_by_direct_absorption_percent": 0.1}, "measured": ["Measured on KNbO3 (Amm2): electronic permittivity 4.69.", "Measured on KNbO3 (Amm2): electronic permittivity 4.5 (single crystal, at 1060 nm, square of refractive index at 1.06 um).", "Measured on KNbO3 (Amm2): refractive index 2.2912 (single crystal, at 600 nm).", "Measured on KNbO3 (perovskite, Amm2): refractive index 2.33 (single crystal, at 514 nm, in the basal plane, 298 K).", "Measured on KNbO3 (Amm2): refractive index 2.1683 (single crystal, at 633 nm, along c).", "Measured on KNbO3 (Amm2): refractive index 2.23.", "Measured on KNbO3 (Amm2): refractive index 2.17 (single crystal, along c, n3).", "Measured on KNbO3 (Amm2): refractive index 2.21 (single crystal).", "Measured on KNbO3 (orthorhombic, Amm2): size of the birefringence 0.1789 (single crystal, at 532 nm).", "Measured on KNbO3 (orthorhombic, Amm2): size of the birefringence 0.1323 (single crystal, at 1064 nm)."], "ground_state": {"method": "r²SCAN", "program": "dft", "energy_above_hull_meV_per_atom": 0, "magnetic_order": "none"}, "notes_on_the_results": {"notes": ["Every transition is moved up by 0.92 eV, which makes the least direct gap 3.83 eV, as in HSE06. The band gap in HSE06 is 2.90 eV, and without phonons nothing is absorbed between the two.", "The transition across r²SCAN's least direct gap, at a point near k = (0, 0, 0.11), is allowed: its Kane energy 2|p|²/m is 4.15 eV, as a mean over polarisations (6.2 across c and 0.00 along c). That is summed over the 2 transitions within about 0.03 eV of the lowest.", "Some polarisation reaches 1 per μm at 3.83 eV, and at 4.75 eV all of them do, a spread of 0.92 eV. By axis, it is first reached at 3.83 eV across c and 4.75 eV along c.", "Up to 11 eV, the mean ε₂, smoothed by 0.1 eV, has peaks of 9.0 at 6.5 eV and 4.6 at 9.5 eV.", "Sunlight (AM1.5G) offers 2.4 mA/cm² above the band gap of 2.90 eV, of which a film 500 nm thick on a mirror, with no reflection at its front, absorbs 0.1 by direct transitions. With only the radiative loss of a perfect absorber with that gap, a film's efficiency would be 0.1%. With so indirect a gap a real film also absorbs with a phonon's help, as silicon does, and could be far more efficient."]}, "run_times": {"this_property": ["HSE06 single point with band energies (5 atoms, 128 k-points, bands at 1 k-point): 7 s on 16 vCPUs (AMD EPYC).", "r²SCAN single point with independent-particle optics (5 atoms, 250 k-points, 41 bands, k·p interpolation between the k-points): 20 s on 4 vCPUs (AMD EPYC).", "r²SCAN single point with independent-particle optics (5 atoms, 250 k-points, 1 k-point for the optics, 14 empty bands): 6 s on 4 vCPUs (AMD EPYC).", "Together these used 3.6 vCPU-minutes."]}}